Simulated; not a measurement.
{"formula": "PbVWO6", "space_group": "C2", "property": "relaxed structure and formation energy", "method": {"name": "r²SCAN+U (U = 1 eV on V and 3 eV on W)", "program": "dft", "known_error": "On oxides and halides with a U in our tests, it missed measured formation enthalpies by 0.03 eV per atom and volumes by 1% on average. Its competing phases and elements may have used any of our builds. Put on one zero, their energies agreed within 0.13 meV per atom in nine of ten, but about one magnetic run in fifty ended in another state."}, "notes": ["A learned potential took the relaxation's first steps, and DFT finished it. No distortion of lower symmetry was looked for, except any that an order of spins or orbitals brings, so the crystal may be unstable against one.", "The values with spin–orbit coupling rest on a further run, with no atom moved and the spins started along c. All the others leave it out. Without spin–orbit coupling, the formation energy of a compound of Pb or Bi is probably too low.", "The hull is built from a list of measured and predicted phases of these elements, in the same method. Most of those were relaxed by a learned potential and then loosely by DFT, which in a few left the potential's cell as it was.", "The energies of the metals with a U, and of O₂, F₂ and Cl₂, each have a shift that is fitted to measured formation enthalpies.", "A label such as O1 counts that element's sites, in the structure's order.", "The formation energy is relative to fcc Pb, V's fitted energy, W's fitted energy and O₂'s fitted energy.", "Our list of phases has no other structure of this formula, so none was compared.", "The formation energy isn't corrected for spin–orbit coupling.", "In our tests on six oxides and oxyhalides of Ti or V with one d electron, the gap in r²SCAN with a U was 0.1 to 0.7 eV too narrow in three, but about 0.8 too wide in the three whose measured gaps are only 0.1 to 0.2 eV.", "r²SCAN+U can choose the wrong magnetic order, or give one to a crystal that really has none.", "A U can give moments to a compound with one d electron that really has none, as it does the metal SrVO₃, and VO₂, whose ions really pair."], "caution": "Some of these results are doubtful; see the notes after them.", "structure": {"cell": {"a": 5.078, "b": 9.065, "c": 5.338, "beta": 91.36}, "sites": [["Pb", "2a", 0, 0, 0], ["V", "2b", 0, 0.3328, 0.5], ["W", "2b", 0, 0.658, 0.5], ["O", "4c", 0.1162, 0.4967, 0.2999], ["O", "4c", 0.1955, 0.1852, 0.2929], ["O", "4c", 0.1981, 0.7996, 0.3031]], "relaxed_in": "r²SCAN+U (U = 1 eV on V and 3 eV on W)", "before_relaxation": {"source": "a calculated one from the Alexandria database", "space_group": "C2", "cell": {"a": 5.183, "b": 9.179, "c": 5.416, "beta": 91}, "sites": [["Pb", "2a", 0, 0, 0], ["V", "2b", 0, 0.3322, 0.5], ["W", "2b", 0, 0.6591, 0.5], ["O", "4c", 0.1184, 0.4972, 0.2988], ["O", "4c", 0.1936, 0.1834, 0.2948], ["O", "4c", 0.1951, 0.803, 0.304]]}}, "values": {"formation_energy_eV_per_atom": -2.129, "energy_above_hull_meV_per_atom": 43, "band_gap_eV": 1.17, "gap_is_direct": false, "least_direct_gap_eV": 1.22, "density_g_per_cm3": 7.27, "volume_Å3_per_atom": 13.65, "magnetic_order": "ferromagnetic", "kind_of_order_is_decided_in_this_method": false, "net_moment_μB_per_formula_unit": 1.0, "band_gap_with_spin_orbit_eV": 1.14, "dimensions_of_bonding": 3, "is_polar": true, "nearest_neighbours_Å": {"V–O": 1.86, "W–O": 1.9, "Pb–O": 2.49}, "neighbours": {"Pb": "6 O (2 at 2.49, 2 at 2.55 and 2 at 2.62 Å) [PbO₆ octahedron, angles 84 to 96°]", "V": "6 O (2 at 1.86, 2 at 1.93 and 2 at 2.01 Å) [VO₆ octahedron, angles 78 to 100°]", "W": "6 O (2 at 1.90, 2 at 1.91 and 2 at 1.95 Å) [WO₆ octahedron, angles 79 to 100°]", "O1": "1 W at 1.91 Å, 1 V at 1.93 Å (W–O–V 100°) and 1 Pb at 2.55 Å", "O2": "1 W at 1.90 Å, 1 V at 2.01 Å (W–O–V 100°) and 1 Pb at 2.49 Å", "O3": "1 V at 1.86 Å, 1 W at 1.95 Å (V–O–W 103°) and 1 Pb at 2.62 Å"}, "shortest_distances_of_other_pairs_Å": {"V–W": 2.95, "Pb–W": 3.91, "Pb–V": 3.94}, "lowest_mixture_of_other_formulas": [{"formula": "PbWO4", "space_group": "P2_1/c", "share_of_atoms": 0.667, "formation_energy_eV_per_atom": -2.025, "structure_is_from": "the Materials Project"}, {"formula": "VO2", "space_group": "P2_1/c", "share_of_atoms": 0.333, "formation_energy_eV_per_atom": -2.465, "structure_is_from": "our own calculations"}], "energy_above_that_mixture_meV_per_atom": 43}, "notes_on_the_results": {"notes": ["Through its 6 O, Pb shares corners with 6 V and 6 W. Through its 6 O, V shares edges with 3 W, and corners with 6 Pb. Through its 6 O, W shares edges with 3 V, and corners with 6 Pb.", "The magnetic order is undecided, since the lowest states are too close to rank with confidence.", "The gap depends on the order: in r²SCAN+U and on the same k-points, another state, with opposed spins and no net moment, has a gap that is 0.18 eV wider.", "Occupations of the d shells' natural orbitals, out of 1 for each spin, with U = 1 eV on V and 3 eV on W: V, majority 0.98, 0.37, 0.29, 0.23, 0.20 and minority 0.32, 0.29, 0.19, 0.16, 0.11; W, majority 0.41, 0.40, 0.35, 0.34, 0.31 and minority 0.40, 0.39, 0.34, 0.33, 0.30.", "The electrons with a U may settle in several states, and this is the lowest that a search found in this cell.", "The band gap is indirect, from the zone-boundary point k = (0, 1, 0) to a point near k = (0.27, 1, −0.08). Both edges of the gap belong to the majority spin. The least direct gap within one spin lies at the zone-boundary point k = (0, 1, 0). Here k is in the reciprocal axes of the conventional cell."]}, "run_times": {"relaxation_and_ground_state": ["The learned potential PET-OMat, first guess at the structure, which DFT may not use (9 atoms): 12 s on 4 vCPUs (AMD EPYC).", "r²SCAN+U single point, 13 runs: from 9 s (9 atoms, 81 k-points, light settings) to 64 s (18 atoms, 40 k-points, spin-polarised, light settings) on 4 vCPUs (Intel Xeon), summing to 6.1 min.", "r²SCAN+U single point, 5 runs (spin-polarised): from 7 s (18 atoms, 48 k-points, light settings) to 65 s (36 atoms, 96 k-points) on 16 vCPUs, summing to 2.7 min.", "r²SCAN+U search for the lowest filling of the orbitals, 2 runs (9 atoms, 3×3×3 k-mesh, spin-polarised, light settings): 16 to 49 s each on 4 vCPUs (Intel Xeon).", "r²SCAN+U relaxation, 4 runs (spin-polarised): from 24 s (9 atoms, 72 k-points, 10 steps) to 34 s (9 atoms, 300 k-points, 2 steps) on 16 vCPUs (Intel Xeon), summing to 1.9 min.", "r²SCAN+U single point with band energies, 2 runs (9 atoms, 384 k-points, spin-polarised): 17 s (bands at 15 k-points) and 49 s (bands at 150 k-points) on 16 vCPUs (Intel Xeon).", "r²SCAN+U single point with band energies (9 atoms, 60 k-points, bands at 19 k-points, spin-polarised): 29 s on 4 vCPUs (Intel Xeon).", "r²SCAN+U+SOC single point with band energies (9 atoms, 60 k-points, bands at 19 k-points): 28 s on 16 vCPUs (Intel Xeon).", "Together these used 2.2 vCPU-hours."]}}